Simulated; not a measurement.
{"formula": "Tl2CeSnTe4", "space_group": "P2/m", "property": "band gap", "method": {"name": "HSE06, without phonons or spin–orbit coupling", "program": "dft", "known_error": "In our tests HSE06 left no gap in two magnets that are measured to have one of about 1 eV or more."}, "notes": ["The calculation keeps the crystal's symmetry, so it could miss a gap that needs orbitals or charges to order, or atoms to pair.", "The remaining notes are on the crystal's structure and ground state.", "r²SCAN leaves the 4f electron of trivalent Ce at the Fermi level, which can make an insulator a metal. A partly filled 4f shell has several states in r²SCAN, and a calculation can end in one that is up to 0.1 eV per atom above the lowest.", "r²SCAN+rVV10 can give a metal moments that are too large, or that the real one lacks, and can choose the wrong order."], "caution": "Some of these results are doubtful; see the notes after them.", "structure": {"cell": {"a": 7.959, "b": 4.399, "c": 8.308, "beta": 107.81}, "sites": [["Tl", "1a", 0, 0, 0], ["Tl", "1e", 0.5, 0.5, 0], ["Ce", "1f", 0, 0.5, 0.5], ["Sn", "1g", 0.5, 0, 0.5], ["Te", "2m", 0.2431, 0, 0.723], ["Te", "2n", 0.2599, 0.5, 0.2772]], "relaxed_in": "r²SCAN+rVV10", "starting_structure": "a calculated one from the Alexandria database"}, "values": {"band_gap_eV": 0.0, "sizes_of_the_largest_moments_within_atomic_spheres_μB": {"Ce": 1.01}}, "ground_state": {"method": "r²SCAN+rVV10", "program": "dft", "energy_above_hull_meV_per_atom": 37, "band_gap_eV": 0.0, "band_gap_with_spin_orbit_eV": 0.0, "magnetic_order": "antiferromagnetic"}, "notes_on_the_results": {"notes": ["HSE06's state is the lower of two that were found with the d or f orbitals filled differently, by 3 meV per atom."]}, "run_times": {"this_property": ["HSE06 single point with band energies, 2 runs (16 atoms, 30 k-points, bands at 14 k-points, spin-polarised): 19 min to 1.7 h each on 32 vCPUs (Intel Xeon).", "PBEsol+U single point, 2 runs (16 atoms, 6 k-points, spin-polarised): 36 to 40 s each on 4 vCPUs (Intel Xeon).", "PBEsol+U search for the lowest filling of the orbitals (16 atoms, 6 k-points, spin-polarised, light settings): 97 s on 4 vCPUs (Intel Xeon).", "Together these used 66 vCPU-hours."]}}